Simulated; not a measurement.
{"formula": "Co5Ga4Ge", "space_group": "P4/mmm", "property": "electric field gradients and quadrupole couplings", "method": {"name": "r²SCAN", "program": "dft", "known_error": "In our tests on 74 crystals, none a known magnet or with a U, 83 quadrupole couplings lay typically 10% from the measured ones, but small ones can be far off, and in four salts with nearly degenerate d orbitals Fe's Mössbauer splittings were mostly 1.6 to 3 times too large."}, "notes": ["The gradients are for atoms at rest. Vzz is the tensor's principal value of largest size. A coupling is the size of eQVzz/h, for the isotope's tabulated quadrupole moment Q (Stone, IAEA, INDC(NDS)-0833, 2021). A site's number counts its element's sites in the structure's order.", "The gradients are those of the magnetic state, whose order, uneven filling of the orbitals or slight distortion can give a site a gradient or an asymmetry that the structure's symmetry forbids. Where it makes a site's atoms differ, the largest is given. An NQR line leaves out the hyperfine field of that order, which would split it.", "The remaining notes are on the crystal's structure and ground state.", "r²SCAN puts the magnetic metals Cr, Fe and Co too low in energy beside many of their compounds, so one that has been made can seem unstable, most of all where that element is among its competing phases.", "r²SCAN can give a metal moments that are too large, or that the real one lacks, and can choose the wrong order."], "caution": "Some of these results are doubtful; see the notes after them.", "structure": {"cell": {"a": 2.876, "c": 14.172}, "sites": [["Co", "1a", 0, 0, 0], ["Co", "2g", 0, 0, 0.1983], ["Co", "2g", 0, 0, 0.4014], ["Ga", "2h", 0.5, 0.5, 0.0991], ["Ga", "2h", 0.5, 0.5, 0.2974], ["Ge", "1d", 0.5, 0.5, 0.5]], "relaxed_in": "r²SCAN", "starting_structure": "a calculated one from the Alexandria database"}, "values": {"sites": {"Co1": {"Vzz_1e21_V_per_m2": -1.28, "asymmetry": 0.0, "isotope": "59Co", "quadrupole_coupling_size_MHz": 13.0, "highest_NQR_line_MHz": 2.78}, "Co2": {"Vzz_1e21_V_per_m2": -1.47, "asymmetry": 0.0, "isotope": "59Co", "quadrupole_coupling_size_MHz": 14.9, "highest_NQR_line_MHz": 3.19}, "Co3": {"Vzz_1e21_V_per_m2": -0.7, "asymmetry": 0.0, "isotope": "59Co", "quadrupole_coupling_size_MHz": 7.14, "highest_NQR_line_MHz": 1.53}, "Ga1": {"Vzz_1e21_V_per_m2": 0.75, "asymmetry": 0.0, "Vzz_axis": "along c", "isotope": "69Ga", "quadrupole_coupling_size_MHz": 3.1, "highest_NQR_line_MHz": 1.55}, "Ga2": {"Vzz_1e21_V_per_m2": 1.41, "asymmetry": 0.0, "Vzz_axis": "along c", "isotope": "69Ga", "quadrupole_coupling_size_MHz": 5.84, "highest_NQR_line_MHz": 2.92}, "Ge": {"Vzz_1e21_V_per_m2": -2.62, "asymmetry": 0.0, "isotope": "73Ge", "quadrupole_coupling_size_MHz": 12.4, "highest_NQR_line_MHz": 2.07}}}, "ground_state": {"method": "r²SCAN", "program": "dft", "energy_above_hull_meV_per_atom": 42, "magnetic_order": "ferrimagnetic", "kind_of_order_is_decided_in_this_method": false}, "notes_on_the_results": {"notes": ["By Löwdin's projections, Ga1's p orbital along the axis of Vzz holds 0.80 electrons, and the two across it 0.82 each on average; Ga2's p orbital along the axis of Vzz holds 0.79 electrons, and the two across it 0.83 each on average. These counts move charge from anions to cations, so they compare only between sites with like neighbours, and to about 0.03 electron. In our tests an imbalance of under 0.2 electron followed the gradient poorly.", "At Co1, Co2, Co3 and Ge, a coarser mesh of k-points may change the gradient by up to a quarter, or by 0.04 × 10²¹ V/m² where it is small.", "The remaining notes are on the crystal's structure and ground state.", "The magnetic order is undecided, since the lowest states are too close to rank with confidence."]}, "run_times": {"this_property": ["r²SCAN single point with electric field gradients, 2 runs (10 atoms, spin-polarised): 33 s (1,536 k-points) and 2.0 min (3,136 k-points) on 16 vCPUs (AMD EPYC).", "r²SCAN single point (10 atoms, 784 k-points, spin-polarised): 1.8 min on 4 vCPUs (AMD EPYC).", "Together these used 48 vCPU-minutes."]}}